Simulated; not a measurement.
{"series": "Binding of L, with a charge of −2, to give Al(III) with 2 × L, at a net charge of −1", "what_changes": "the ligand L", "about": "These values are gathered from the members' own records, and the series may have further members that aren't given here. A pair of members is compared in the methods that have both. The methods disagree on it if two put it in opposite orders, each by more than any stated margin, and it's otherwise too close to tell if one is within that margin. Signs are counted likewise. A percentage is null where the mean size is within the margin. Agreement between methods doesn't show that they're right.", "quantities": [{"quantity": "log₁₀ K of binding, with 12 outer waters", "methods_and_checks": ["Single points in def2-TZVPD and SMD water, with any CCSD(T) in a local approximation (DLPNO) and near its basis limit, on B3LYP-D4's structures and vibrations of the lowest forms that a learned potential proposed, at 25 °C. Any CCSD(T) has ωB97M-V's outer waters. All methods share their arrangements, which scatter by about 6 kJ/mol a solute, so small differences between members may be chance. Against 553 binding constants that were measured, or follow from measured constants, ωB97M-V's values with 12 outer waters were 2.5 powers of ten off on average (50% of their mean size), with a mean error of +1.8. The other methods' average misses were: PBE0-D3(BJ) 3.3, r²SCAN-D4 2.9, CCSD(T) 2.5 (on 131). Between like-charged cases that differ only in the ion or the ligand, the 2741 changes were off by 67% of their measured mean size, and 92% of the 1754 of a power of ten or more had the right sign. Within one oxidation state, the 2708 changes were off by 67% of their measured mean size, and 92% of the 1736 of a power of ten or more had the right sign. The check of ωB97M-V, whose marks were 2 powers of ten, 50% and 85%, was missed."], "members": [{"member": "catecholate, as C₆H₄O₂²⁻", "note": "[Al(C₆H₄O₂)(H₂O)₄]⁺ + C₆H₄O₂²⁻ ⇌ [Al(C₆H₄O₂)₂(H₂O)₂]⁻ + 2 H₂O.", "ωB97M-V": 16.3, "PBE0-D3(BJ)": 15.2, "r²SCAN-D4": 13.7}, {"member": "malonate, as C₃H₂O₄²⁻", "note": "[Al(C₃H₂O₄)(H₂O)₄]⁺ + C₃H₂O₄²⁻ ⇌ [Al(C₃H₂O₄)₂(H₂O)₂]⁻ + 2 H₂O.", "ωB97M-V": 8.3, "PBE0-D3(BJ)": 7.7, "r²SCAN-D4": 7.1, "CCSD(T)": 8.5}, {"member": "oxalate, as C₂O₄²⁻", "note": "[Al(C₂O₄)(H₂O)₄]⁺ + C₂O₄²⁻ ⇌ [Al(C₂O₄)₂(H₂O)₂]⁻ + 2 H₂O.", "ωB97M-V": 5.1, "PBE0-D3(BJ)": 4.6, "r²SCAN-D4": 3.2, "CCSD(T)": 5.7}, {"member": "sulfate, as SO₄²⁻", "note": "[Al(SO₄)(H₂O)₅]⁺ + SO₄²⁻ ⇌ [Al(SO₄)₂(H₂O)₄]⁻ + H₂O.", "ωB97M-V": 1.7, "PBE0-D3(BJ)": 2.8, "r²SCAN-D4": 1.6, "CCSD(T)": 2.6}], "agreement": {"margin": 0.5, "all methods": {"on_each_member's_sign": {"agree": 4, "disagree": 0}, "on_each_pair's_order": {"agree": 6, "disagree": 0}}, "PBE0-D3(BJ) against ωB97M-V": {"on_each_member's_sign": {"agree": 4, "disagree": 0}, "on_each_pair's_order": {"agree": 6, "disagree": 0}, "mean_difference": -0.275, "mean_absolute_difference_as_percent_of_the_mean_size": 10.5, "mean_absolute_difference_in_changes_between_members_as_percent_of_their_mean_size": 14.3}, "r²SCAN-D4 against ωB97M-V": {"on_each_member's_sign": {"agree": 4, "disagree": 0}, "on_each_pair's_order": {"agree": 6, "disagree": 0}, "mean_difference": -1.45, "mean_absolute_difference_as_percent_of_the_mean_size": 18.5, "mean_absolute_difference_in_changes_between_members_as_percent_of_their_mean_size": 17.4}, "CCSD(T) against ωB97M-V": {"on_each_member's_sign": {"agree": 3, "disagree": 0}, "on_each_pair's_order": {"agree": 3, "disagree": 0}, "mean_difference": 0.567, "mean_absolute_difference_as_percent_of_the_mean_size": 11.3, "mean_absolute_difference_in_changes_between_members_as_percent_of_their_mean_size": 10.6}}}, {"quantity": "log₁₀ K of binding, with no outer waters", "methods_and_checks": ["Single points in def2-TZVPD and SMD water, with any CCSD(T) in a local approximation (DLPNO) and near its basis limit, on B3LYP-D4's structures and vibrations of the lowest forms that a learned potential proposed, at 25 °C. Each species' form was chosen by ωB97M-V, allowing for outer waters, and so needn't be its lowest without them, or in another method. Against 553 binding constants that were measured, or follow from measured constants, ωB97M-V's values with no outer waters were 9.3 powers of ten off on average (185% of their mean size), with a mean error of +9.3. The other methods' average misses were: PBE0-D3(BJ) 10.0, r²SCAN-D4 10.1, LC-ωPBE-D3(BJ) 10.4, CCSD(T) 9.1 (on 188). Between like-charged cases that differ only in the ion or the ligand, the 2741 changes were off by 121% of their measured mean size, and 93% of the 1754 of a power of ten or more had the right sign. Within one oxidation state, the 2708 changes were off by 120% of their measured mean size, and 93% of the 1736 of a power of ten or more had the right sign. The check of ωB97M-V, whose marks were 2 powers of ten, 50% and 85%, was missed."], "members": [{"member": "catecholate, as C₆H₄O₂²⁻", "note": "[Al(C₆H₄O₂)(H₂O)₄]⁺ + C₆H₄O₂²⁻ ⇌ [Al(C₆H₄O₂)₂(H₂O)₂]⁻ + 2 H₂O.", "ωB97M-V": 33.4, "PBE0-D3(BJ)": 32.7, "r²SCAN-D4": 32.0, "LC-ωPBE-D3(BJ)": 34.0}, {"member": "malonate, as C₃H₂O₄²⁻", "note": "[Al(C₃H₂O₄)(H₂O)₄]⁺ + C₃H₂O₄²⁻ ⇌ [Al(C₃H₂O₄)₂(H₂O)₂]⁻ + 2 H₂O.", "ωB97M-V": 19.8, "PBE0-D3(BJ)": 19.8, "r²SCAN-D4": 19.6, "LC-ωPBE-D3(BJ)": 20.1, "CCSD(T)": 20.1}, {"member": "oxalate, as C₂O₄²⁻", "note": "[Al(C₂O₄)(H₂O)₄]⁺ + C₂O₄²⁻ ⇌ [Al(C₂O₄)₂(H₂O)₂]⁻ + 2 H₂O.", "ωB97M-V": 20.4, "PBE0-D3(BJ)": 20.1, "r²SCAN-D4": 19.9, "LC-ωPBE-D3(BJ)": 20.7, "CCSD(T)": 21.1}, {"member": "sulfate, as SO₄²⁻", "note": "[Al(SO₄)(H₂O)₅]⁺ + SO₄²⁻ ⇌ [Al(SO₄)₂(H₂O)₄]⁻ + H₂O.", "ωB97M-V": 13.3, "PBE0-D3(BJ)": 14.3, "r²SCAN-D4": 14.6, "LC-ωPBE-D3(BJ)": 13.5, "CCSD(T)": 14.1}], "agreement": {"margin": 0.5, "all methods": {"on_each_member's_sign": {"agree": 4, "disagree": 0}, "on_each_pair's_order": {"agree": 5, "disagree": 0, "too_close_to_tell": 1}}, "PBE0-D3(BJ) against ωB97M-V": {"on_each_member's_sign": {"agree": 4, "disagree": 0}, "on_each_pair's_order": {"agree": 5, "disagree": 0, "too_close_to_tell": 1}, "mean_difference": 0.0, "mean_absolute_difference_as_percent_of_the_mean_size": 2.3, "mean_absolute_difference_in_changes_between_members_as_percent_of_their_mean_size": 8.9}, "r²SCAN-D4 against ωB97M-V": {"on_each_member's_sign": {"agree": 4, "disagree": 0}, "on_each_pair's_order": {"agree": 5, "disagree": 0, "too_close_to_tell": 1}, "mean_difference": -0.2, "mean_absolute_difference_as_percent_of_the_mean_size": 3.9, "mean_absolute_difference_in_changes_between_members_as_percent_of_their_mean_size": 13.8}, "LC-ωPBE-D3(BJ) against ωB97M-V": {"on_each_member's_sign": {"agree": 4, "disagree": 0}, "on_each_pair's_order": {"agree": 6, "disagree": 0}, "mean_difference": 0.35, "mean_absolute_difference_as_percent_of_the_mean_size": 1.6, "mean_absolute_difference_in_changes_between_members_as_percent_of_their_mean_size": 2.0}, "CCSD(T) against ωB97M-V": {"on_each_member's_sign": {"agree": 3, "disagree": 0}, "on_each_pair's_order": {"agree": 3, "disagree": 0}, "mean_difference": 0.6, "mean_absolute_difference_as_percent_of_the_mean_size": 3.4, "mean_absolute_difference_in_changes_between_members_as_percent_of_their_mean_size": 7.0}}}, {"quantity": "the product's shortest bond from the centre to that ligand, in Å", "methods_and_checks": ["B3LYP-D4 in C-PCM water, with no outer waters. Each species' form was chosen by ωB97M-V, allowing for outer waters, and so needn't be its lowest without them, or in another method."], "members": [{"member": "catecholate, as C₆H₄O₂²⁻", "note": "In [Al(C₆H₄O₂)₂(H₂O)₂]⁻.", "B3LYP-D4": 1.859}, {"member": "malonate, as C₃H₂O₄²⁻", "note": "In [Al(C₃H₂O₄)₂(H₂O)₂]⁻.", "B3LYP-D4": 1.852}, {"member": "oxalate, as C₂O₄²⁻", "note": "In [Al(C₂O₄)₂(H₂O)₂]⁻.", "B3LYP-D4": 1.868}, {"member": "sulfate, as SO₄²⁻", "note": "In [Al(SO₄)₂(H₂O)₄]⁻.", "B3LYP-D4": 1.858}]}]}